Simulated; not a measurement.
{"formula": "Ba4AgF10", "space_group": "R-3m", "property": "band gap and magnetic moments under pressure", "method": {"name": "r²SCAN, from cells of slightly less and more volume with the shape and atoms relaxed, at 0 K", "program": "dft", "known_error": "In our tests of r²SCAN on nine mostly stiff crystals without moments, the gap's dE/d ln V was on average 1.0 eV from the measured one and its dE/dP 7 meV per GPa, though a soft crystal's error per GPa can be many times that, and those tests say nothing of a magnet's slopes."}, "notes": ["The remaining notes are on the crystal's structure and ground state.", "r²SCAN can choose the wrong magnetic order, or give one to a crystal that really has none."], "caution": "Some of these results are doubtful; see the notes after them.", "structure": {"cell": {"a": 4.363, "c": 50.384}, "sites": [["Ag", "3a", 0, 0, 0], ["Ba", "6c", 0, 0, 0.2023], ["Ba", "6c", 0, 0, 0.3928], ["F", "6c", 0, 0, 0.0414], ["F", "6c", 0, 0, 0.149], ["F", "6c", 0, 0, 0.2559], ["F", "6c", 0, 0, 0.3427], ["F", "6c", 0, 0, 0.4466]], "relaxed_in": "r²SCAN", "starting_structure": "a calculated one from the Alexandria database"}, "values": {"gap_slope_with_pressure_meV_per_GPa": -23.2, "gap_slope_with_log_volume_eV": 1.41, "least_direct_gap_slope_with_log_volume_eV": 1.13, "log_moment_slope_with_log_volume": 0.02, "hydrostatic_bulk_modulus_GPa": 61.1}, "ground_state": {"method": "r²SCAN", "program": "dft", "energy_above_hull_meV_per_atom": 55, "band_gap_eV": 0.16, "magnetic_order": "ferromagnetic", "kind_of_order_is_decided_in_this_method": false}, "notes_on_the_results": {"notes": ["With 1% less and more volume (steps of 0.01 in ln V), and the shape and atoms relaxed, in the same magnetic order, the pressure changes by +0.63 and −0.60 GPa, which is a bulk modulus of 61.1 GPa. Each 1% of volume changes a by 0.32% and c by 0.36%.", "The r²SCAN gap changes by −15 meV when squeezed and by +14 meV when stretched, so dE/d ln V is 1.41 eV and dE/dP is −23.2 meV per GPa.", "The least direct gap changes by −12 meV when squeezed and by +11 meV when stretched, so its dE/d ln V is 1.13 eV and its dE/dP is −18.5 meV per GPa.", "The integral of the spin density's size, which is 0.07 μB per atom, changes by −0.02% when squeezed and by +0.02% when stretched, so d ln m/d ln V is 0.02. The net moment doesn't change.", "A small strain leads to a lower energy, so the structure may be unstable, and these results are for it with its symmetry kept.", "The remaining notes are on the crystal's structure and ground state.", "The magnetic order is undecided, since the lowest states are too close to rank with confidence.", "Without a U, the gap in r²SCAN of a compound with moments on an open d shell can be several times too narrow."]}, "run_times": {"this_property": ["r²SCAN relaxation in a fixed cell, 5 runs (15 atoms, 169 k-points, spin-polarised): from 11 s (1 step) to 21 s (5 steps) on 16 vCPUs (AMD EPYC), summing to 78 s.", "r²SCAN single point with band energies, 3 runs (15 atoms, 169 k-points, bands at 60 k-points, spin-polarised): 12 to 14 s each on 16 vCPUs (AMD EPYC), summing to 40 s.", "Together these used 31 vCPU-minutes."]}}